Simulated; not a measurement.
{"formula": "PrCuSb2", "space_group": "P4/nmm", "property": "relaxed structure and formation energy", "method": {"name": "r²SCAN", "program": "our DFT code", "known_error": "On compounds of trivalent lanthanides with 4f in the core in our tests, it missed measured volumes by 1.5% and five formation enthalpies by 0.1 eV per atom on average. Its competing phases and elements may have used one too. Put on one zero, their energies agreed within 0.13 meV per atom in nine of ten, but about one magnetic run in fifty ended in another state."}, "notes": ["A learned potential took the relaxation's first steps, and DFT finished it. No distortion of lower symmetry was looked for, except any that an order of spins or orbitals brings, so the crystal may be unstable against one.", "The values with spin–orbit coupling rest on a further run, with no atom moved. All the others leave it out. The coupling's change in the states at the Fermi level is from a coarse mesh of k-points, which in our tests left it up to 0.06 per eV per atom off.", "The hull is built from a list of measured and predicted phases of these elements, in the same method. Most of those were relaxed by a learned potential and then loosely by DFT, which in a few left the potential's cell as it was.", "The states at the Fermi level are averaged over about 0.1 eV.", "A label such as Sb1 counts that element's sites, in the structure's order.", "The formation energy is relative to double hcp Pr, fcc Cu and rhombohedral Sb.", "Our list of phases has no other structure of this formula, so none was compared.", "Pr is calculated as trivalent, with its 4f electrons held in the core, so their moment and levels are left out. Its PAW file is pslibrary's, regenerated with an added f projector that was set by agreement with VASP.", "Holding 4f in the core leaves false steps in formation energy from one lanthanide to the next. The energy above the hull mostly cancels these steps. A frozen 4f shell overstates the lanthanides' contraction. In our r²SCAN tests against measured cells, insulators' volumes were typically 2% too large with Pr or Nd and 1 to 2% too small with Dy to Tm, against 0.5% too large with Y, La or Lu.", "Its values with spin–orbit coupling are our DFT code's without it, plus the changes that VASP finds in r²SCAN, since our DFT code can't add it with our PAW files that hold 4f electrons in the core."], "structure": {"origin_choice": 2, "cell": {"a": 4.337, "c": 10.41}, "sites": [["Pr", "2c", 0.25, 0.25, 0.2525], ["Cu", "2a", 0.75, 0.25, 0], ["Sb", "2b", 0.75, 0.25, 0.5], ["Sb", "2c", 0.25, 0.25, 0.8532]], "relaxed_in": "r²SCAN", "before_relaxation": {"source": "a calculated one from the Materials Project", "space_group": "P4/nmm", "origin_choice": 2, "cell": {"a": 4.371, "c": 10.246}, "sites": [["Pr", "2c", 0.25, 0.25, 0.2512], ["Cu", "2a", 0.75, 0.25, 0], ["Sb", "2b", 0.75, 0.25, 0.5], ["Sb", "2c", 0.25, 0.25, 0.8534]]}}, "values": {"formation_energy_eV_per_atom": -0.777, "energy_above_hull_meV_per_atom": 0, "band_gap_eV": 0.0, "states_at_fermi_level_per_eV_per_atom": 0.32, "unenhanced_sommerfeld_coefficient_mJ_per_K2_per_mol_of_atoms": 0.75, "density_g_per_cm3": 7.6, "volume_Å3_per_atom": 24.48, "magnetic_order_without_4f_moments": "none", "formation_energy_with_spin_orbit_eV_per_atom": -0.775, "band_gap_with_spin_orbit_eV": 0.0, "states_at_fermi_level_with_spin_orbit_per_eV_per_atom": 0.32, "dimensions_of_bonding": 3, "is_polar": false, "nearest_neighbours_Å": {"Cu–Sb": 2.65, "Sb–Sb": 3.07, "Pr–Sb": 3.26}, "neighbours": {"Pr": "8 Sb (4 at 3.26 and 4 at 3.37 Å) and 4 Cu at 3.41 Å", "Cu": "4 Sb at 2.65 Å, 4 Cu at 3.07 Å and 4 Pr at 3.41 Å", "Sb1": "4 Sb at 3.07 Å and 4 Pr at 3.37 Å", "Sb2": "4 Cu at 2.65 Å and 4 Pr at 3.26 Å"}, "lowest_mixture_of_other_formulas": [{"formula": "Pr4Cu3Sb8", "space_group": "I-42m", "share_of_atoms": 0.938, "formation_energy_eV_per_atom": -0.821, "structure_is_by_analogy": true}, {"formula": "Cu", "share_of_atoms": 0.062}], "energy_above_that_mixture_meV_per_atom": -8}, "measured": ["The measured magnetic order is antiferromagnetic, down to 1.8 K, by magnetic susceptibility and magnetisation, on a single crystal (Ye et al., arXiv:2404.06032, 2024). The calculation holds the 4f electrons of Pr in the core, and so leaves out their moments.", "The measured Néel temperature is 5.2 K, by heat capacity and magnetic susceptibility, on a single crystal (Ye et al., arXiv:2404.06032, 2024). The calculation holds the 4f electrons of Pr in the core, and so leaves out their moments.", "The measured direction of the moments is along c, down to 1.8 K, by magnetic susceptibility, on a single crystal (Ye et al., arXiv:2404.06032, 2024). The calculation holds the 4f electrons of Pr in the core, and so leaves out their moments.", "The measured effective moment of the f ion is 3.44 μB, in the basal plane, fitted from 100 to 300 K, from the magnetic susceptibility, on a single crystal (Ye et al., arXiv:2404.06032, 2024).", "A real order can be non-collinear, or repeat over a longer distance than any of the few arrangements that are calculated."], "notes_on_the_results": {"notes": ["The relaxed crystal is itself among the listed phases, one from the Materials Project, and the Materials Project or the COD lists a sample in its space group.", "No lower state came from starting with parallel spins."]}, "run_times": {"relaxation_and_ground_state": ["The learned potential PET-OMat, first guess at the structure, which DFT may not use (8 atoms): 8 s on 4 vCPUs (Intel Xeon).", "Our DFT code, r²SCAN single point, 5 runs (8 atoms): from 8 s (192 k-points, light settings) to 15 s (192 k-points, spin-polarised, light settings) on 4 vCPUs (AMD EPYC), summing to 63 s.", "Our DFT code, r²SCAN relaxation (8 atoms, 196 k-points, 5 steps): 17 s on 4 vCPUs (AMD EPYC).", "Our DFT code, r²SCAN single point with band energies (8 atoms, 256 k-points, bands at 115 k-points): 17 s on 4 vCPUs (AMD EPYC)."]}}